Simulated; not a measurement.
{"title": "Selective deposition: the packing of a layer of Si(nPr)(OMe)₃ [trimethoxy(propyl)silane] on bare C54-TiSi₂(001)", "series": [{"series": "Selective deposition: a layer of Si(nPr)(OMe)₃ [trimethoxy(propyl)silane] on each surface", "what_changes": "the surface"}, {"series": "Selective deposition: a layer of each inhibitor on bare C54-TiSi₂(001)", "what_changes": "the inhibitor"}], "layer": "a layer of SiC₅H₁₃O₂ and CH₃O from Si(nPr)(OMe)₃, held by Si–Si and O–Ti bonds", "equation": "Si(nPr)(OMe)₃ → SiC₅H₁₃O₂* + CH₃O*", "notation": "A star marks what is bound to the surface. The bonds to the face that are named or listed are only those of each molecule's largest fragment.", "method": {"slab": "The slab was cut from the bulk crystal, with 4 atomic layers. The lowest 2 are held at the bulk's places. For this record DFT relaxed all but the 48 held atoms of the slab's 96 (Ti₃₂Si₆₄), in a periodic cell of 12.55 by 12.62 Å at 98° (1.57 nm²) that is 25 Å high.", "dft": "Plane-wave PAW DFT, with a cutoff of 540 eV (around which the plane waves fade out), a 2×2 mesh of k-points shifted from Γ by 0.5 and 0.5 of a step, Gaussian smearing of 0.2 eV and a dipole correction. Each gas is one molecule in a box, at the same cutoff. Structures were converged on r²SCAN+rVV10's own forces, nearly always to 0.04 eV/Å, and to 0.1 unless a doubt says otherwise, by our optimiser, in which a learned potential only chooses the next point. Each energy is then a single point with a search for lower electronic states, magnetic ones included. The values in optB88-vdW, rev-vdW-DF2 and RPBE are such single points on r²SCAN+rVV10's structures, and not those methods' own minima or saddles. RPBE has no dispersion term, so can put a state that dispersion binds, as it does a large adsorbed molecule, far too high.", "form": "Its form is the product of a first reaction on the clean face: scission of its Si–OMe bond. Our rule on r²SCAN+rVV10's rates picked it as the likeliest to last, of the forms that were calculated.", "search": "Molecules were added one at a time, from 261 starts in all, which the potential PET-MAD (PET-MAD-S 1.6, learned from r²SCAN without spin), with D3(BJ) added, relaxed and ranked. In that search each took the lowest site that was left, and the earlier ones kept theirs, though DFT may have preferred other sites at each coverage. The best were also annealed from 450 K with a second learned potential. At each listed coverage DFT took a few steps from the best few of each search, and relaxed the lowest. A lower packing may exist."}, "known_errors": ["This method's transition states missed our check against measurements: r²SCAN+rVV10 put 18 of 19, mostly of small molecules on silicon and metals, lower against the gas than experiments do, and was off by 0.38 eV on average (76% of their mean size, or 3.7 decades in a rate at 250 °C), and rev-vdW-DF2 by 0.30 eV (59%). A second check judged r²SCAN+rVV10's mean errors by pass marks that we fixed beforehand. Its measurements are mostly of small molecules, and its desorptions mostly of weakly bound ones, near 200 K. The 55 free-energy barriers to desorption from metals were 22% off, mostly too high, which passes, but is no better than guessing one value for all (rev-vdW-DF2 was 30% off, mostly too low, and misses). Without Au and Ag r²SCAN+rVV10's error is 32%, which would miss. The 31 on bare oxides and graphite were 18% off, which passes (rev-vdW-DF2 was 29% off, and misses). The 20 prefactors of desorption were 1.5 decades off, mostly too high, which only just passes, but is no better than guessing one value for all. The 16 free-energy barriers to a first reaction on metals were 26% off, mostly too low, which misses (rev-vdW-DF2 was 26% off, mostly too low, and misses). The 14 free-energy barriers to a layer's decomposition on metals were 51% off, mostly too high, which misses, and is no better than guessing one value for all (rev-vdW-DF2 was 50% off, and misses). The worst was four times too high, in a perfect layer that left its fragments no free site, and 3 more layers gave no value. The 10 chances that a precursor reacts at a collision were 4.2 decades off, too high in 8, which misses, and is no better than guessing one value for all (rev-vdW-DF2 was 4.0 decades off, too high in 8, and misses). About half of those references are our estimates from the dose that saturates a face, whereas the calculation is for its best site. The 12 chances that H₂ or CH₄ reacts at a collision with a metal were 1.6 decades off, too high in 12, which passes (rev-vdW-DF2 was 1.0 decades off, too high in 10, and passes). The 43 full layers' densities were 27% off, which misses. On metals the outcome was right for 42 of 43 molecules that react on heating, and 18 of 27 that leave whole, which misses. Another 5 of its slowest cases hadn't ended. No rate was checked for a precursor of Mo, Ru or Hf, on a native oxide, or for any precursor on a layer.", "Of 30 random early layers that were searched again, twice as hard and from another seed, 28 (nine on conductors) were compared in r²SCAN+rVV10, as the other two had since been given another form. The full layer's count changed in 10 (36%), by one molecule in seven and by two in three, so its density is rough. At the same coverage the mean energy of adding moved by 0.05 eV on average (4% of its mean size), either way. The first molecule's moved by over 0.1 eV in five, and by 0.69 eV (32%) at most.", "This four-layer slab takes a slight (2×1) distortion, which is calculated and not a measured one.", "Every molecule takes one form, that of the first on the clean face, and counts only if it lies about as close to the face as that. Later reactions, such as further bonds to the face or cross-links, are left out, as are the barriers to adding each molecule. The cell holds a whole number of molecules, so the density comes in steps of 0.64 per nm². A real layer has disorder and gaps that so small a cell can't show.", "Energies are electronic ones, extrapolated to no smearing, with no zero-point, thermal or entropy terms and no spin–orbit coupling. They hold for this slab and coverage, and the slab's size wasn't varied for this case.", "These are calculated steps on ideal slabs, and no forecast of whether or where a film grows, even where the methods agree. A rule that we built on such steps called 22 of 50 published cases of selective deposition rightly (44%), where always saying “no selectivity” gets 25.", "The TiSi₂(001) slab isn't in its lowest form. The values here count from the slab as it was prepared, unless they say otherwise. We didn't test whether a state has taken a lower form."], "doubts": ["Some of these results are doubtful; see the notes after them."], "coverages": {"about": "An energy of adding is the equation's, for each molecule that was added since the row before, and is negative where that is favourable. Heights are those of each molecule's top atom above the clean face's four highest heavy atoms. The hidden share and the widest opening (a circle's diameter) are of the molecules' van der Waals spheres, seen from straight above. The spacing is the mean distance to the nearest molecule's foot. Charges are Bader's, for each molecule's largest fragment. All but the energies are r²SCAN+rVV10's.", "in_order": [{"molecules": 0, "per_nm2": 0.0, "dipole_e_Å": 0.05, "work_function_eV": 3.83}, {"molecules": 1, "per_nm2": 0.6, "energy_of_adding_eV": {"r²SCAN+rVV10": -2.63, "rev-vdW-DF2": -2.63, "optB88-vdW": -2.73, "RPBE": -0.74}, "bonds_to_the_face": {"Si–Si": {"for_each_molecule": 1.0, "mean_Å": 2.28}, "O–Ti": {"for_each_molecule": 2.0, "mean_Å": 2.26}}, "heights_Å": [4.6], "spacing_Å": 12.5, "hidden_share": 0.38, "widest_opening_Å": 8.4, "charge_e": -0.67, "dipole_e_Å": 0.86, "work_function_eV": 2.89}, {"molecules": 2, "per_nm2": 1.3, "is": "the full layer", "bonds_to_the_face": {"Si–Si": {"for_each_molecule": 1.0, "mean_Å": 2.3}, "O–Ti": {"for_each_molecule": 1.5, "mean_Å": 2.22}}, "heights_Å": [4.5, 4.9], "spacing_Å": 7.5, "hidden_share": 0.78, "widest_opening_Å": 1.9, "charge_e": -0.63, "dipole_e_Å": 1.0, "work_function_eV": 2.71}, {"molecules": 3, "per_nm2": 1.9, "is": "one more than the full layer", "bonds_to_the_face": {"Si–Si": {"for_each_molecule": 1.0, "mean_Å": 2.35}, "O–Ti": {"for_each_molecule": 1.3, "mean_Å": 2.2}}, "heights_Å": [5.3, 6.6, 6.6], "spacing_Å": 5.5, "hidden_share": 0.96, "widest_opening_Å": 0.7, "charge_e": -0.47, "dipole_e_Å": 1.12, "work_function_eV": 2.56}]}, "full_layer": {"criterion": "By our own criterion the layer is full once further molecules would each gain over 0.5 eV less than the first, on average. That is the least limit that we use.", "molecules": 2, "per_nm2": 1.3, "count_by_each_method_among_the_listed_coverages": {"r²SCAN+rVV10": 2, "rev-vdW-DF2": 2, "optB88-vdW": 2, "RPBE": 2}}, "values": [{"quantity": "the energy of adding the first molecule", "eV": {"r²SCAN+rVV10": -2.63, "rev-vdW-DF2": -2.63, "optB88-vdW": -2.73, "RPBE": -0.74}, "agreement": "The slab's 3 methods with dispersion agree on the sign, and span 0.10 eV, or 4% of r²SCAN+rVV10's value. RPBE, without dispersion, has the same sign as r²SCAN+rVV10."}, {"quantity": "the mean energy of adding a molecule, up to the full layer", "eV": {"r²SCAN+rVV10": -2.67, "rev-vdW-DF2": -2.64, "optB88-vdW": -2.8, "RPBE": -0.63}, "agreement": "The slab's 3 methods with dispersion agree on the sign, and span 0.16 eV, or 6% of r²SCAN+rVV10's value. RPBE, without dispersion, has the same sign as r²SCAN+rVV10."}], "notes": ["On a 3×3 mesh of k-points, r²SCAN+rVV10 moves the first molecule's energy by +0.01 eV (0%).", "On a 3×3 mesh of k-points, r²SCAN+rVV10 moves the full layer's mean energy by +0.01 eV (0%)."], "structure": {"about": "The full layer as r²SCAN+rVV10 relaxed it, in Å, without the hydrogens on carbon. The vacuum lies along +z.", "cell_in_the_plane": [[12.55, 0.0], [-1.76, 12.49]], "molecules": ["Si 10.98 0.84 14.59; C 12.34 -2.24 15.33; C 12.65 -0.92 16.03; C 11.38 -0.05 16.20; C 8.65 2.06 15.58; O 9.33 1.24 14.61; C 12.00 3.27 15.54; O 12.01 2.20 14.58; C 2.13 12.56 15.61; O 2.08 11.80 14.44", "Si 4.28 7.06 14.75; C 0.42 7.41 16.40; C 1.53 7.21 15.37; C 2.88 7.81 15.76; C 5.83 9.17 15.68; O 5.49 8.28 14.60; C 5.42 4.63 15.40; O 4.87 5.88 15.75; C 8.87 6.33 15.54; O 9.13 5.52 14.44"], "atoms_of_the_face_that_they_are_bonded_to": "Ti 0.40 2.40 12.53; Ti 2.23 11.72 12.63; Ti 9.35 5.48 12.61; Ti 5.87 8.65 12.53; Ti 8.56 0.82 12.53; Si 11.22 0.02 12.48; Si 3.96 6.33 12.56"}, "notes_on_the_results": {"doubts": ["Its first molecule's energy is -2.63 eV in r²SCAN+rVV10, where the separate calculation of its reactions on the clean face gave -2.15, at another site or in another pose or cell."]}, "run_times": ["search for a layer's packing with the learned potential PET-MAD and D3(BJ), 3 runs (122 to 174 atoms): 460 to 677 s each on 32 vCPUs (AMD EPYC).", "r²SCAN+rVV10 relaxation, with the learned potential PET-MAD choosing the steps, 3 runs (96 to 122 atoms): 148 to 475 s each on 16 vCPUs (Intel Xeon).", "r²SCAN+rVV10 single point, with a search for lower electronic states, 9 runs (96 to 174 atoms): 477 to 2,423 s each on 16 vCPUs (AMD EPYC, Intel Xeon).", "anneals by molecular dynamics, and relaxations with a learned potential, and not DFT, 3 runs (122 to 174 atoms): 118 to 151 s each on one shared H100.", "r²SCAN+rVV10 start of a relaxation, with the learned potential PET-MAD choosing the steps, 15 runs (122 to 174 atoms): 107 to 631 s each on 16 vCPUs (AMD EPYC, Intel Xeon).", "r²SCAN+rVV10 relaxation of a molecule in the DFT code, with the learned potential PET-MAD choosing the steps (26 atoms): 137 s on 8 vCPUs (Intel Xeon).", "r²SCAN+rVV10 single point of a molecule in the DFT code, with a search for lower electronic states (26 atoms): 79 s on 8 vCPUs (AMD EPYC).", "search for a layer's weakest molecule with the learned potential PET-MAD and D3(BJ) (148 atoms): 40 s on 16 vCPUs (Intel Xeon).", "rev-vdW-DF2 single point, with a search for lower electronic states, 4 runs (96 to 174 atoms): 251 to 454 s each on 16 vCPUs (AMD EPYC, Intel Xeon).", "optB88-vdW single point, with a search for lower electronic states, 4 runs (96 to 174 atoms): 276 to 865 s each on 16 vCPUs (AMD EPYC, Intel Xeon).", "RPBE single point, with a search for lower electronic states, 4 runs (96 to 174 atoms): 211 to 969 s each on 16 vCPUs (AMD EPYC, Intel Xeon).", "rev-vdW-DF2 single point of a molecule in the DFT code, with a search for lower electronic states (26 atoms): 47 s on 8 vCPUs (AMD EPYC).", "optB88-vdW single point of a molecule in the DFT code, with a search for lower electronic states (26 atoms): 48 s on 8 vCPUs (Intel Xeon).", "RPBE single point of a molecule in the DFT code, with a search for lower electronic states (26 atoms): 44 s on 8 vCPUs (AMD EPYC)."]}